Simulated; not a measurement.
{"formula": "Fe2CoAl", "space_group": "Immm", "property": "surface energy and work function", "of": {"face": "(0 1 1)", "terminations": ["Fe, with Co at 0.85 Å beneath it as cut", "Al, with Fe at 0.94 Å beneath it as cut"]}, "method": {"name": "r²SCAN on a slab", "program": "dft", "known_error": "In our r²SCAN tests on four faces of Fe and Ni, work functions were 0.25 to 1.0 eV too low, and Fe's mean surface energy matched measurement; other magnets' are untested."}, "notes": ["The slab was started in the crystal's magnetic order, and no other was tried at the face.", "The surface stress is rough: in our test on one face of a metal, it went from 0.8 to 1.9 N/m with the mesh and the thickness.", "The moments are sizes, for each element's outermost atoms, however deep those lie. Each is within a sphere whose radius is about 0.4 of its atom's shortest bond, so a change in that bond at the face changes the value by that alone.", "The cut breaks 30.3 Fe–Al (2.59 to 2.78 Å), 15.1 Co–Al (2.47 Å) and 15.1 Fe–Fe (2.48 Å) bonds per nm², for the two new faces together.", "The slab's two sides differ, so its energy and stress are their means, and any pair of numbers is in the order of the terminations.", "The slab is bare and stoichiometric. A learned potential (PET-OMat) chose its cut and starting positions, from which r²SCAN relaxed it, with its middle held. A reconstruction may have been missed, and no other thickness was tried.", "The remaining notes are on the crystal's structure and ground state.", "r²SCAN puts the magnetic metals Cr, Fe and Co too low in energy beside many of their compounds, so one that has been made can seem unstable, most of all where that element is among its competing phases.", "r²SCAN can give a metal moments that are too large, or that the real one lacks, and can choose the wrong order."], "values": {"mean_surface_energy_J_per_m2": 2.49, "work_function_eV": [4.07, 4.22], "mean_tensile_surface_stress_averaged_over_directions_N_per_m": 2.1, "outer_atoms_move_out_from_slab_middle_A": [{"Fe": -0.09}, {"Al": -0.09}], "moment_within_spheres_of_topmost_atoms_μB": [{"Fe": 3.12, "Co": 1.81}, {"Fe": 2.87, "Co": 1.56}], "their_moment_within_spheres_in_the_crystal_μB": [{"Fe": 2.7, "Co": 1.55}, {"Fe": 2.7, "Co": 1.55}]}, "structure": {"cell": {"a": 2.912, "b": 3.996, "c": 8.152}, "sites": [["Fe", "4i", 0, 0, 0.2376], ["Co", "2b", 0, 0.5, 0.5], ["Al", "2d", 0.5, 0, 0.5]], "relaxed_in": "r²SCAN", "starting_structure": "a calculated one from the Alexandria database", "slab": {"atoms": 12, "thickness_A": 10.8, "surface_cell": {"a": 2.91, "b": 4.77, "gamma": 72.2}}}, "ground_state": {"method": "r²SCAN", "program": "dft", "energy_above_hull_meV_per_atom": 51, "magnetic_order": "ferromagnetic"}, "notes_on_the_results": {"notes": ["Another cut of this face gives 2.45 J/m²."]}, "run_times": {"this_property": ["The learned potential PET-OMat, first guess at the structure, which DFT may not use (4 atoms): 8 s on 4 vCPUs (AMD EPYC).", "The learned potential PET-OMat, screening and relaxations of candidate slabs, 3 runs (at most 96 atoms): from 27 s (1 face) to 94 s (13 faces) on 16 vCPUs (AMD EPYC), summing to 2.5 min.", "r²SCAN relaxation in a fixed cell (24 atoms, 64 k-points, spin-polarised, cell with vacuum, 5 steps): 5 s on one H100 GPU.", "r²SCAN relaxation in a fixed cell, 2 runs (12 atoms, spin-polarised, cell with vacuum): 82 s (130 k-points, 5 steps) and 3.1 min (104 k-points, 4 steps) on 4 vCPUs.", "r²SCAN relaxation in a fixed cell (24 atoms, 52 k-points, spin-polarised, cell with vacuum, 6 steps): 77 s on 16 vCPUs (AMD EPYC).", "r²SCAN single point, 4 runs (spin-polarised): from 22 s (4 atoms, 4,256 k-points) to 1.7 min (24 atoms, 132 k-points, cell with vacuum) on 16 vCPUs, summing to 3.8 min.", "r²SCAN single point, 4 runs (spin-polarised): from 35 s (4 atoms, 19×19×19 k-mesh) to 3.1 min (12 atoms, 266 k-points, cell with vacuum) on 4 vCPUs, summing to 7.9 min.", "Together these used 2.8 vCPU-hours and 5 s of an H100.", "These runs were for 4 cuts of its faces together."]}}